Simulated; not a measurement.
{"formula": "CaNi3RhC", "space_group": "P6/mmm", "property": "orbital make-up of the electronic states", "method": {"name": "r²SCAN, with Löwdin's projections of the states", "program": "our DFT code", "known_error": "In our tests on 61 crystals, our DFT code and VASP agreed within 0.05 eV on a centre and 1 point on a share nine times in ten, but another choice of orbitals often changes a share by 10 to 60% of itself, and typically moves a centre by 0.1 eV, or by 0.3 for an early metal's d and 0.7 for a metal's p."}, "notes": ["Our DFT code projects the states on free atoms' orbitals, made orthogonal by Löwdin's method, and our own script averages over energy, so counts and shares are approximate.", "A shell's centre is the mean energy of the middle 80% of its filled states, over all its element's atoms, and its marks are the means around their 10% and 90% points. Its count includes its share of the bonds, so a formally empty shell has one too.", "Energies are from the Fermi level, and states are counted down to −12 eV, or −17 for C 2p. A shell may have gaps between its marks, so its centre is a mean and needn't be a level. Weight in a distant band can pull a mark far out, and the centre too.", "Densities of states are of both spins, and are converged to about 5%, except beside narrow peaks and in dips. Those at the Fermi level are averaged over about 0.1 eV, so beside a steep edge they take in its tail.", "The rest of the states lies in shells that aren't named, such as most elements' outer s, or in no orbital, as between the atoms. Most metals' empty p shells aren't projected on, so their neighbours' counts and shares take in part of that weight.", "The empty d shell of Ca is projected on for the shares, and not for the counts.", "The d shell of Ca is wide enough to take in part of the neighbours' states, so its weight at the Fermi level can be too high."], "caution": "The crystal's structure or ground state is in some doubt; see the notes after the results.", "values": {"filled_shells": {"Ni 3d": {"electrons_per_atom": 8.8, "centre_eV": -2.25, "lower_mark_eV": -4.4, "upper_mark_eV": -0.9}, "Rh 4d": {"electrons_per_atom": 8.5, "centre_eV": -2.26, "lower_mark_eV": -3.8, "upper_mark_eV": -0.4}, "C 2p": {"electrons_per_atom": 3.5, "centre_eV": -5.69, "lower_mark_eV": -7.1, "upper_mark_eV": -2.2}}, "states_at_the_fermi_level_per_eV_per_atom": 0.59, "mean_states_per_eV_per_atom_in_ranges_from_the_fermi_level": {"−1.5 to 0 eV": 1.19, "−0.3 to 0 eV": 0.82, "0 to 0.3 eV": 0.61, "0 to 1.5 eV": 0.42}, "shares_at_the_fermi_level_percent": {"Ni 3d": 48, "Rh 4d": 31, "C 2p": 9, "Ca 3d": 3, "the rest": 9}, "states_at_the_fermi_level_per_eV_per_atom_of_its_element": {"Ca 3d": 0.12, "Ni 3d": 0.57, "Rh 4d": 1.09, "C 2p": 0.31}}, "structure": {"cell": {"a": 5.04, "c": 6.873}, "sites": [["Ca", "1a", 0, 0, 0], ["Ca", "1b", 0, 0, 0.5], ["Ni", "6i", 0.5, 0, 0.3144], ["Rh", "2c", "1/3", "2/3", 0], ["C", "2d", "1/3", "2/3", 0.5]], "relaxed_in": "r²SCAN", "starting_structure": "a calculated one, made by putting other elements into a structure from the Materials Project or the Crystallography Open Database and relaxing it with the learned potential PET-OMat"}, "ground_state": {"method": "r²SCAN", "program": "our DFT code", "energy_above_hull_meV_per_atom": 55, "magnetic_order": "antiferromagnetic", "kind_of_order_is_decided_in_this_method": false}, "notes_on_the_results": {"notes": ["Within 1.5 eV of the Fermi level the density of states, per eV and atom and averaged over about 0.1 eV, is highest (2.67) at the lower end of that range. Within 1.5 eV of the Fermi level it is lowest (0.12) at +1.10 eV.", "The remaining notes are on the crystal's structure and ground state.", "The magnetic order is undecided, since the lowest states are too close to rank with confidence. DFT often gives a metal weak moments that the real one lacks, so this one's may not be real.", "The ground state leaves out spin–orbit coupling, which is strong on Rh, and can change or remove the moments, and with them the order and any gap."]}, "run_times": {"this_property": ["Our DFT code, r²SCAN single point with density of states, 2 runs (24 atoms, 192 k-points, 1,125-point k-mesh for the density of states, spin-polarised): 51 s each on 16 vCPUs (AMD EPYC).", "Of these, the runs added for the analysis of the shells (methods run: r²SCAN) used 14 vCPU-minutes.", "Of these, the runs added for the analysis of the Fermi level (methods run: r²SCAN) used 14 vCPU-minutes.", "A calculation may also rest on runs that weren't added for it."]}}